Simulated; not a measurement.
{"formula": "HgGa2Se4", "space_group": "I-4", "property": "relaxed structure and ground state", "method": {"name": "BLYP", "program": "dft", "in_general": "The crystal is relaxed with density functional theory in a plane-wave PAW code, using BLYP, a GGA functional, with spin. DFT starts from a learned potential's guess (PET-MAD or PET-OMat) where that lies near the starting structure, and from the starting structure too where the guess goes far. A few collinear magnetic orders are tried wherever a moment survives, and the relaxation keeps the starting symmetry unless such an order lowers it. All this is at 0 K, for perfectly ordered crystals, without zero-point energy, spin–orbit coupling, a Hubbard U or long-range dispersion forces."}, "values": {"volume_Å3_per_atom": 29.39, "density_g_per_cm3": 5.29, "formation_energy_eV_per_atom": -0.462, "band_gap_eV": 0.71, "least_direct_gap_eV": 0.71, "magnetic_order": "none"}, "structure": {"cell": {"a": 6.042, "c": 11.272}, "sites": [["Hg", "2a", 0, 0, 0], ["Ga", "2b", 0, 0, 0.5], ["Ga", "2c", 0, 0.5, 0.25], ["Se", "8g", 0.2298, 0.2306, 0.6369]], "relaxed_in": "BLYP", "starting_structure": "a calculated one from the Materials Project", "before_relaxation": {"space_group": "I-4", "cell": {"a": 5.803, "c": 10.873}, "sites": [["Hg", "2a", 0, 0, 0], ["Ga", "2b", 0, 0, 0.5], ["Ga", "2c", 0, 0.5, 0.25], ["Se", "8g", 0.225, 0.237, 0.6388]]}}, "notes_on_the_results": {"notes": ["Relaxed HgGa₂Se₄: space group I-4, 7 atoms in the primitive cell, 29.39 Å³ per atom, 5.29 g/cm³", "Neighbours: Hg has 4 Se at 2.77 Å [HgSe₄ tetrahedron]. Ga1 has 4 Se at 2.50 Å [GaSe₄ tetrahedron, angles 104 to 112°]. Ga2 has 4 Se at 2.50 Å [GaSe₄ tetrahedron, angles 105 to 119°]. Se has 2 Ga at 2.50 Å (112° apart) and 1 Hg at 2.77 Å.", "Formation energy: −0.462 eV per atom, from solid Hg (space group R-3m), α-Ga (space group Cmce) and trigonal Se (space group P3_121).", "Magnetism: no moments survive from a start with parallel spins.", "Band gap (BLYP): 0.71 eV, direct, at Γ."]}, "run_times": {"this_calculation": ["BLYP single point, 3 runs (7 atoms): from 11 s (4×4×4 k-mesh, spin-polarised) to 13 s (6×6×6 k-mesh) on 4 vCPUs (Intel Xeon), summing to 36 s.", "BLYP relaxation (7 atoms, 5×5×5 k-mesh, 6 steps): 15 s on 4 vCPUs (Intel Xeon).", "BLYP single point with band energies, 2 runs (7 atoms, 5×5×5 k-mesh): 8 s (bands at 3 k-points) and 18 s (bands at 97 k-points) on 4 vCPUs (Intel Xeon).", "Together these used 5.1 vCPU-minutes."]}}